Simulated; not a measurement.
{"formula": "MnAsF2", "space_group": "Pm", "property": "magnetic ordering temperature, exchange couplings and magnons", "method": {"name": "r²SCAN+U+rVV10 (U = 1.7 eV on Mn) fit to collinear orders' energies, with a classical Monte Carlo", "program": "The DFT code and UppASD 6.0.2", "known_error": "On oxides and fluorides with a U it was mostly too low, and came within a quarter of the measured ordering temperature for 7 of 9 in our first test but only 1 of 11 in a second, where it gave 0.1 to 2 times the measured one, and it was far too high for a ferromagnetic iodide."}, "notes": ["These values belong to the calculated collinear order, which may well not be the real one, and another order would have others.", "The couplings are from the energies of collinear orders, with the relaxed crystal held. 18 runs were made, in cells of up to 32 atoms. The k-meshes have 36 to 60 points.", "The Curie–Weiss temperature is much rougher than an ordering temperature, and can have the wrong sign where couplings compete.", "With the same couplings, quantum spins S would have mean-field and Curie–Weiss temperatures (S + 1)/S times as large as these classical ones.", "With a U the couplings and magnons may still be too strong. Classical spins order too low, which can hide that in the temperature.", "An element's sites are numbered as they come in the structure.", "The remaining notes are on the crystal's structure and ground state.", "In our tests on five chlorides and bromides, the gap in r²SCAN with a U was up to 1.5 eV too narrow. We have tested no fluoride, whose gap may be several eV too narrow.", "r²SCAN+U+rVV10 can choose the wrong magnetic order, or give one to a crystal that really has none."], "caution": "Some of these results are doubtful; see the notes after them.", "structure": {"cell": {"a": 5.704, "b": 3.378, "c": 7.803, "beta": 102.34}, "sites": [["Mn", "1a", 0, 0, 0], ["Mn", "1b", 0.4932, 0.5, 0.9677], ["As", "1a", 0.1084, 0, 0.4944], ["As", "1b", 0.381, 0.5, 0.469], ["F", "1a", 0.3758, 0, 0.0984], ["F", "1a", 0.6379, 0, 0.8559], ["F", "1b", 0.1173, 0.5, 0.8689], ["F", "1b", 0.8551, 0.5, 0.1111]], "relaxed_in": "r²SCAN+U+rVV10 (U = 1.7 eV on Mn)", "starting_structure": "a calculated one from the Alexandria database"}, "values": {"neel_temperature_K": null}, "ground_state": {"method": "r²SCAN+U+rVV10", "program": "dft", "energy_above_hull_meV_per_atom": 212, "magnetic_order": "antiferromagnetic"}, "notes_on_the_results": {"notes": ["The fit is too poor for any of the figures below to be given as a value. Such a misfit comes from couplings of more than two spins, from orbitals that are filled differently in different orders, or from longer couplings than could be fitted.", "They are fitted to E = −Σ J e·e over pairs of unit vectors, so a positive J favours parallel spins. There are 8 couplings, out to 7.7 Å, which take in those of longer bonds. Of the couplings, 5 are too small to tell from none, and taken as none. The fit has no separate term for 5 bonds within that reach, the shortest at 5.81 Å, so their couplings are either missing or taken in by others. The model lacks a coupling between spins two steps apart along a row of neighbours, at 6.8 Å, which no order in a merely doubled cell can show. The fit misses the energies by 3.9 meV per spin, where those energies span 34 meV per spin. The spins are Mn1 4.9 and Mn2 4.9 μB, by the orders' net moments.", "The chief couplings in meV, each with the first atom's number of such neighbours: Mn1–Mn1 +9.8 (2 at 3.38 Å); Mn2–Mn2 +13.4 (2 at 3.38 Å); Mn1–Mn2 −9.0 (2 at 7.66 Å).", "All of one atom's couplings add up to: Mn1 +1.64, Mn2 +8.81 meV.", "Cooled in UppASD, the model ends in a spiral or canted state, 18 meV per spin below this order. That gain is 87.3% of the cooled state's energy. In that state the Mn1–Mn2 pairs at 7.66 Å that are parallel in this order have a mean cosine of −1.00.", "In a classical Monte Carlo (UppASD) the cooled state orders at 3.1 K, against 160 K in mean field. That state isn't the collinear order that was calculated. Its couplings of over a twentieth of the strongest join the spins only into chains. The Monte Carlo's figure then rests on what little holds the order together, and on the shape of the sample that was simulated, so it isn't given as a value. Whether and where the real crystal orders would also depend on quantum fluctuations and on the anisotropy, which is left out. The Curie–Weiss temperature is +20 K for these classical spins.", "The remaining notes are on the crystal's structure and ground state.", "The crystal's structure is within 0.1 Å of space group P2_1/m.", "The crystal's relaxation began in space group R-3m with 4 atoms in the primitive cell, and didn't keep that symmetry.", "The pattern of the opposed spins is in doubt, since the order that was lowest in rougher runs seems to lack a change of structure by which the ground state gained."]}, "run_times": {"this_property": ["r²SCAN+U+rVV10 single point, 18 runs (spin-polarised): from 11 s (16 atoms, 60 k-points) to 40 s (32 atoms, 36 k-points) on 16 vCPUs, summing to 7.7 min.", "UppASD, classical Heisenberg Monte Carlo temperature scan with the model's ground state (4 spins and 8 couplings per cell, supercells of some thousands of spins): 30 s on 16 vCPUs (Intel Xeon).", "Together these used 2.2 vCPU-hours."]}}